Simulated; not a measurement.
{"formula": "CuAlSi", "space_group": "F-43m", "property": "optical response and colour of a metal", "method": {"name": "r²SCAN", "program": "dft", "known_error": "In our tests on 21 metals, its reflectance near 633 nm missed the measured one by 4 percentage points in the median, but by 19 to 28 in copper, TiN and AuAl₂, and in an earlier test by 38 in VN."}, "notes": ["The spectrum is that of independent particles, without local fields or spin–orbit coupling. The free electrons' damping isn't calculated, but taken as 0.1 eV. The transitions between bands are smeared by 0.1 eV, and their lifetimes, which would smooth peaks and dips, are left out.", "A reflectance is a flat surface's at normal incidence, and the colour is that of its mirror reflection in daylight. They and ε are means over polarisations. The film is free-standing and has that mean ε, and the sunlight is AM1.5G. The sphere is far smaller than the wavelength, and a value for a range is a mean over photon energy.", "r²SCAN puts the filled d bands of Cu too high, so any transitions from them begin too low, in a true metal by some tenths of an eV.", "The lowest plasmon is taken as the first energy at which ε₁ rises through zero with an ε₂ under 2, or under 5 if that zero is sharp. The strongest peak of energy loss can lie far higher. Over 8 eV ε₁ often grazes zero, so the plasmon can be many eV wide, and another zero could have counted. Its energy hasn't been tested against measurement."], "structure": {"cell": {"a": 5.619}, "sites": [["Cu", "4a", 0, 0, 0], ["Al", "4c", 0.25, 0.25, 0.25], ["Si", "4d", 0.75, 0.75, 0.75]], "relaxed_in": "r²SCAN", "starting_structure": "a calculated one from the Alexandria database"}, "values": {"unscreened_plasma_energy_of_free_electrons_eV": 5.75, "lowest_plasmon_eV": 17.2, "interband_onset_eV": null, "reflectance_percent": {"450 nm": 65, "550 nm": 47, "633 nm": 48, "650 nm": 47}, "permittivity_at_633_nm": {"ε1": 20, "ε2": 18}, "interband_ε2": {"0.5 eV": 23, "0.75 eV": 17, "1 eV": 3.8, "1.25 eV": 4.5, "1.5 eV": 6.3, "2 eV": 19, "3 eV": 50, "5 eV": 7.5}, "colour_CIELAB": {"L*": 75, "a*": 5, "b*": -14, "C*": 15}, "sunlight_absorbed_by_an_opaque_piece_percent": 45, "daylight_through_a_10_nm_film_percent": 21, "absorption_of_a_small_sphere_in_water_um2_per_um3": {"400 to 700 nm": 4.5, "700 to 1350 nm": 8.2}, "mean_interband_ε2_from_800_to_2500_nm": 11}, "ground_state": {"method": "r²SCAN", "program": "dft", "energy_above_hull_meV_per_atom": 64, "magnetic_order": "none"}, "notes_on_the_results": {"notes": ["The mean ε₁ first rises through zero at 1.23 eV, but with an ε₂ of 5.5 that is too damped to count as a plasmon. The lowest zero that is sharp, or has little loss, is the plasmon at 17.20 eV.", "Up to 8 eV, the mean ε₂ of the transitions between bands has a local peak of 62 at 2.9 eV. It is already over 1 at 0.3 eV, the lowest energy that is looked at, so no onset is given. A clear window, in which it stays under 1 just above the plasmon, is looked for only where the plasmon lies under 5 eV.", "Between 0.5 and 5 eV, a small sphere of it in water absorbs with its most prominent peak at 1.17 eV, where its cross-section for each volume is 27 μm² per μm³ and ε is −4.0 + 4.7i. By 5 eV that cross-section has risen further, to 60. The sphere's plasmon needs ε₁ near −3.5 and a small ε₂."]}, "run_times": {"this_property": ["r²SCAN single point with independent-particle optics (3 atoms, 11×11×11 k-mesh, 29 bands, k·p interpolation between the k-points): 19 s on 4 vCPUs (AMD EPYC)."]}}